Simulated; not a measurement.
{"formula": "K6CoS4", "space_group": "P6_3mc", "property": "phonon spectrum", "method": {"name": "harmonic phonons by finite displacements in r²SCAN+rVV10", "program": "The DFT code for the forces and phonopy 4.13 for the interpolation, with our own scripts for the force constants and sums", "known_error": "In our tests of r²SCAN on magnetic insulators, mostly with a U, the highest optical frequency at Γ, without any longitudinal shift, was typically 1% from the measured one and at worst 35% (17 crystals), and the entropy, which lacks the spins' part, up to 22% too low (4)."}, "notes": ["The force constants are from frozen waves at 4 distinct wavevectors, on a superlattice that is at least 15 Å across.", "The LO–TO splitting is from Born charges and ε∞ found by perturbation theory with PBEsol+U, on the crystal as relaxed in PBEsol+U, with a U of 3.32 eV on Co, so the longitudinal modes and the highest frequency are less sure than the rest.", "The optical frequencies at Γ are without the shift of the longitudinal modes.", "The sums over the modes are given whether or not the crystal survives to each temperature, and leave out anharmonicity, thermal expansion and the spins' part.", "An instability between the calculated wavevectors could be missed, as could a weak one to a uniform strain.", "The Debye temperature is that of a Debye spectrum with the same mean frequency, and can lie far from the usual one, which rests on the sound waves.", "The dispersion's lines are in the reciprocal axes of the conventional cell, and run from Γ up to the wave that doubles the primitive cell. A point with * is interpolated, which is least sure for the lowest branches, and can make a real mode imaginary. At ζ = 0 the longitudinal modes have their shift for that direction.", "The remaining notes are on the crystal's structure and ground state.", "Without a U, the gap in r²SCAN+rVV10 of a compound with moments on an open d shell can be several times too narrow.", "r²SCAN+rVV10 can choose the wrong magnetic order, or give one to a crystal that really has none."], "structure": {"cell": {"a": 9.71, "c": 7.552}, "sites": [["K", "6c", 0.1467, 0.8533, 0], ["K", "6c", 0.472, 0.528, 0.3195], ["Co", "2b", "1/3", "2/3", 0.7046], ["S", "2b", "1/3", "2/3", 0.0177], ["S", "6c", 0.1992, 0.8008, 0.6071]], "relaxed_in": "r²SCAN+rVV10", "starting_structure": "a calculated one from the Materials Project"}, "values": {"has_imaginary_modes": false, "highest_frequency_cm-1": 288, "optical_frequencies_at_gamma_cm-1": [68, 68, 75, 75, 86, 86, 87, 91, 91, 95, 95, 97, 101, 101, 104, 105, 108, 113, 113, 113, 115, 116, 121, 121, 125, 127, 127, 129, 129, 129, 138, 138, 144, 152, 159, 159, 161, 162, 162, 169, 169, 173, 173, 184, 194, 194, 194, 195, 195, 202, 202, 204, 208, 211, 211, 248, 248, 253, 255, 260, 260, 267, 270], "highest_longitudinal_frequency_at_gamma_cm-1": 288, "frequencies_at_zone_boundary_cm-1": {"M": [39, 41, 57, 58, 74, 74, 76, 79, 83, 88, 91, 92, 95, 96, 98, 100, 105, 105, 106, 109, 115, 117, 117, 120, 121, 121, 124, 126, 126, 127, 128, 130, 132, 135, 137, 137, 144, 149, 154, 157, 160, 164, 171, 172, 174, 175, 183, 184, 194, 196, 198, 198, 200, 203, 205, 213, 216, 221, 249, 252, 254, 256, 259, 271, 272, 286], "A": [44, 44, 44, 44, 70, 70, 70, 70, 75, 75, 87, 87, 87, 87, 104, 104, 104, 104, 111, 111, 111, 111, 111, 111, 115, 115, 117, 117, 117, 117, 132, 132, 139, 139, 139, 139, 160, 160, 167, 167, 167, 167, 173, 173, 173, 173, 189, 189, 193, 193, 193, 193, 205, 205, 205, 205, 216, 216, 254, 254, 254, 254, 264, 264, 278, 278], "L": [53, 53, 54, 54, 60, 60, 67, 67, 82, 82, 87, 87, 95, 95, 101, 101, 105, 105, 109, 109, 110, 110, 118, 118, 121, 121, 123, 123, 127, 127, 135, 135, 141, 141, 142, 142, 146, 146, 156, 156, 156, 156, 170, 170, 172, 172, 182, 182, 199, 199, 199, 199, 206, 206, 208, 208, 215, 215, 254, 254, 258, 258, 269, 269, 275, 275]}, "dispersion_cm-1": {"(ζ, 0, 0)": {"ζ = 0": [0, 0, 0, 68, 68, 75, 75, 86, 86, 87, 91, 91, 95, 95, 97, 101, 101, 104, 105, 107, 113, 113, 113, 115, 116, 121, 121, 125, 127, 129, 129, 129, 132, 138, 139, 144, 152, 159, 159, 161, 162, 164, 169, 170, 173, 173, 184, 194, 194, 195, 195, 202, 202, 204, 208, 211, 211, 220, 248, 248, 253, 255, 260, 267, 270, 288], "ζ = 1/4*": [24, 24, 44, 64, 72, 74, 74, 78, 80, 89, 91, 92, 94, 99, 101, 101, 102, 106, 106, 109, 112, 112, 116, 116, 121, 122, 123, 125, 125, 126, 130, 130, 134, 137, 138, 140, 145, 153, 157, 159, 160, 163, 170, 171, 175, 176, 181, 190, 195, 196, 197, 199, 200, 203, 206, 213, 214, 221, 249, 250, 254, 256, 260, 269, 271, 287], "ζ = 1/2": [39, 41, 57, 58, 74, 74, 76, 79, 83, 88, 91, 92, 95, 96, 98, 100, 105, 105, 106, 109, 115, 117, 117, 120, 121, 121, 124, 126, 126, 127, 128, 130, 132, 135, 137, 137, 144, 149, 154, 157, 160, 164, 171, 172, 174, 175, 183, 184, 194, 196, 198, 198, 200, 203, 205, 213, 216, 221, 249, 252, 254, 256, 259, 271, 272, 286]}, "(ζ, ζ, 0)": {"ζ = 0": [0, 0, 0, 68, 68, 75, 75, 86, 86, 87, 91, 91, 95, 95, 97, 101, 101, 104, 105, 107, 113, 113, 113, 115, 116, 121, 121, 125, 127, 129, 129, 129, 132, 138, 139, 144, 152, 159, 159, 161, 162, 164, 169, 170, 173, 173, 184, 194, 194, 195, 195, 202, 202, 204, 208, 211, 211, 220, 248, 248, 253, 255, 260, 267, 270, 288], "ζ = 1/3*": [50, 50, 57, 57, 58, 74, 79, 83, 83, 88, 91, 91, 95, 96, 96, 104, 104, 104, 111, 113, 113, 117, 117, 121, 121, 121, 121, 126, 126, 126, 129, 129, 131, 132, 135, 135, 143, 153, 154, 154, 164, 164, 170, 170, 174, 176, 183, 183, 196, 196, 196, 199, 200, 204, 204, 211, 220, 220, 252, 252, 253, 256, 256, 272, 272, 286], "ζ = 1/2": [39, 41, 57, 58, 74, 74, 76, 79, 83, 88, 91, 92, 95, 96, 98, 100, 105, 105, 106, 109, 115, 117, 117, 120, 121, 121, 124, 126, 126, 127, 128, 130, 132, 135, 137, 137, 144, 149, 154, 157, 160, 164, 171, 172, 174, 175, 183, 184, 194, 196, 198, 198, 200, 203, 205, 213, 216, 221, 249, 252, 254, 256, 259, 271, 272, 286]}, "(0, 0, ζ)": {"ζ = 0": [0, 0, 0, 68, 68, 75, 75, 86, 86, 87, 91, 91, 95, 95, 97, 101, 101, 105, 107, 108, 113, 113, 113, 115, 119, 121, 121, 125, 127, 127, 129, 129, 130, 138, 138, 148, 152, 159, 159, 161, 162, 162, 169, 169, 173, 173, 184, 194, 194, 194, 195, 195, 202, 202, 208, 211, 211, 225, 248, 248, 255, 260, 260, 266, 270, 286], "ζ = 1/4*": [26, 26, 44, 64, 64, 68, 68, 79, 79, 83, 86, 86, 93, 93, 99, 105, 106, 106, 106, 108, 111, 112, 112, 114, 114, 119, 119, 121, 121, 121, 131, 134, 134, 139, 139, 146, 154, 158, 162, 162, 167, 167, 170, 170, 173, 173, 186, 193, 194, 194, 194, 194, 202, 202, 209, 209, 211, 222, 250, 250, 258, 258, 260, 266, 272, 284], "ζ = 1/2": [44, 44, 44, 44, 70, 70, 70, 70, 75, 75, 87, 87, 87, 87, 104, 104, 104, 104, 111, 111, 111, 111, 111, 111, 115, 115, 117, 117, 117, 117, 132, 132, 139, 139, 139, 139, 160, 160, 167, 167, 167, 167, 173, 173, 173, 173, 189, 189, 193, 193, 193, 193, 205, 205, 205, 205, 216, 216, 254, 254, 254, 254, 264, 264, 278, 278]}}, "density_of_states": {"bin_width_cm-1": 20, "percent_of_modes": [0, 1, 4, 7, 10, 15, 16, 7, 9, 9, 9, 1, 7, 4, 1]}, "mean_frequency_cm-1": 148, "mean_frequency_by_element_cm-1": {"K": 120, "Co": 162, "S": 187}, "debye_temperature_of_the_mean_frequency_K": 284, "widest_gap_cm-1": 23, "branch_groups": [{"branches": 58, "range_cm-1": [0, 225], "kinetic_energy_percent": {"K": 62, "S": 31}}, {"branches": 8, "range_cm-1": [248, 288], "kinetic_energy_percent": {"S": 74, "Co": 22}}], "zero_point_energy_meV_per_atom": 27.6, "vibrational_free_energy_meV_per_atom": {"50 K": 27, "100 K": 22, "200 K": 1, "298 K": -31, "600 K": -175, "1000 K": -424}, "vibrational_entropy_J_per_K_mol_atoms": {"50 K": 4.1, "100 K": 13.1, "200 K": 27.1, "298 K": 36.3, "600 K": 53.3, "1000 K": 66.0}, "isochoric_heat_capacity_J_per_K_mol_atoms": {"50 K": 8.5, "100 K": 17.2, "200 K": 22.4, "298 K": 23.8, "600 K": 24.6, "1000 K": 24.8}, "isochoric_specific_heat_at_298_K_J_per_g_K": 0.62, "mean_on_site_force_constant_N_per_m": {"K": 37, "Co": 110, "S": 73}, "rms_displacement_along_one_axis_at_298_K_Å": {"K": 0.146, "Co": 0.111, "S": 0.124}, "rms_displacement_along_one_axis_at_0_K_Å": {"K": 0.064, "Co": 0.048, "S": 0.059}, "rms_displacement_by_axis_at_298_K_Å": {"K": {"c": 0.153, "perpendicular to c": 0.143}, "Co": {"c": 0.118, "perpendicular to c": 0.108}, "S": {"c": 0.128, "perpendicular to c": 0.122}}}, "ground_state": {"method": "r²SCAN+rVV10", "program": "dft", "energy_above_hull_meV_per_atom": 0, "magnetic_order": "antiferromagnetic"}, "notes_on_the_results": {"notes": ["The zone's boundary is listed only where a wave doubles the cell. The softest mode there has 53% of its kinetic energy on K, 31% on S and 16% on Co, and moves the atoms mostly perpendicular to c.", "The forces are those of its calculated antiferromagnetic order at 0 K."]}, "run_times": {"this_property": ["r²SCAN+rVV10 single point, 63 runs (spin-polarised): from 26 s (22 atoms, 48 k-points) to 1.8 min (44 atoms, 24 k-points) on 16 vCPUs (AMD EPYC), summing to 80 min.", "PBEsol+U single point, 4 runs (22 atoms, spin-polarised): from 21 s (12 k-points, light settings) to 34 s (3×3×3 k-mesh) on 4 vCPUs (AMD EPYC), summing to 1.8 min.", "PBEsol+U single point (22 atoms, 80 k-points, spin-polarised): 13 s on 16 vCPUs (AMD EPYC).", "PBEsol+U search for the lowest filling of the orbitals, 2 runs (22 atoms, 2×2×2 k-mesh, spin-polarised, light settings): 24 to 65 s each on 4 vCPUs (AMD EPYC).", "PBEsol+U relaxation (22 atoms, 3×3×3 k-mesh, spin-polarised, 4 steps): 18 s on 16 vCPUs (AMD EPYC).", "PBEsol+U single point with band energies, 2 runs (22 atoms, 80 k-points, spin-polarised): 25 s (bands at 27 k-points) and 41 s (bands at 51 k-points) on 16 vCPUs (AMD EPYC).", "PBEsol+U DFPT permittivity and Born charges with their ground state (22 atoms, 36 k-points, further k-points of its own for the field's response, spin-polarised): 92 s on 16 vCPUs (AMD EPYC).", "phonopy, phonon spectrum and thermal properties from given force constants (22 atoms): 2 s on 4 vCPUs (AMD EPYC).", "phonopy, phonon density of states from given force constants (22 atoms): 2 s on 4 vCPUs (AMD EPYC).", "phonopy, phonon dispersion from given force constants (22 atoms): 2 s on 4 vCPUs (AMD EPYC).", "Together these used 22 vCPU-hours."]}}